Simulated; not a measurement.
{"formula": "Sc3Ru3As2P", "space_group": "P-62m", "property": "Mössbauer parameters", "of": {"nucleus": "99Ru"}, "method": {"name": "r²SCAN", "program": "dft", "known_error": "In our tests its isomer shifts missed 11 measured ones by 0.06 mm/s on average, of a range of 1.9."}, "notes": ["The parameters are for atoms at rest. Velocities are for the γ ray of 89.4 keV. The coupling is eQVzz, for the excited level's tabulated quadrupole moment Q of +231 mb (Stone, IAEA, INDC(NDS)-0833, 2021).", "The isomer shift is against Ru metal, from the density at the nucleus by a straight line that is fitted to the measured shifts of 11 sites. Four of those are complex ions, which we calculated in salts of our own choice. We haven't compared this nucleus's calculated couplings with measured ones."], "caution": "Some of these results are doubtful; see the notes after them.", "structure": {"cell": {"a": 6.687, "c": 3.64}, "sites": [["Sc", "3f", 0.4023, 0, 0], ["Ru", "3g", 0.7631, 0, 0.5], ["As", "2d", "1/3", "2/3", 0.5], ["P", "1a", 0, 0, 0]], "relaxed_in": "r²SCAN", "starting_structure": "a calculated one from the Open Quantum Materials Database"}, "values": {"sites": {"Ru": {"isomer_shift_mm_per_s": -0.47, "quadrupole_coupling_mm_per_s": 0.07, "Vzz_1e21_V_per_m2": 0.92, "asymmetry": 0.12, "Vzz_axis": "at right angles to c"}}}, "ground_state": {"method": "r²SCAN", "program": "dft", "energy_above_hull_meV_per_atom": 0, "magnetic_order": "none"}, "notes_on_the_results": {"notes": ["At Ru, a coarser mesh of k-points changes the quadrupole coupling by 0.01 mm/s.", "By Löwdin's projections, Ru's d orbitals hold 7.52 electrons, and dxy + dx²−y² − (dxz + dyz)/2 − dz² is +0.19, with z along the axis of Vzz. These counts move charge from anions to cations, so they compare only between sites with like neighbours, and to about 0.03 electron. A positive imbalance makes Vzz more positive, but uneven p orbitals, which aren't counted, often outweigh it."]}, "run_times": {"this_property": ["r²SCAN single point with electric field gradients (9 atoms, 3,168 k-points): 19 s on 16 vCPUs (AMD EPYC).", "r²SCAN single point with electric field gradients (9 atoms, 1,800 k-points): 43 s on 4 vCPUs (AMD EPYC).", "r²SCAN single point (9 atoms, 896 k-points): 32 s on 4 vCPUs (AMD EPYC).", "Together these used 10 vCPU-minutes."]}}